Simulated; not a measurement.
{"material": "amorphous SiO₂/largely crystalline HfO₂ with an oxide layer of 75% P and 25% La", "family": "dipole layers between amorphous silica and largely crystalline hafnia", "design": {"dopant": "La", "codopant": "P", "share": 75}, "added_cations_1e14_per_cm2": {"La": 1.81, "P": 5.44}, "method": "Learned potentials made this structure. NEP89 quenched the two films, and PET-MAD relaxed them, and then, with every mass set to 25 u, melted the middle of the stack at 5000 K, held it at 3200 K for 4.5 ps, cooled it to 1400 K in 9 ps and then to 100 K, and relaxed it. r²SCAN at 500 eV (PAW, Γ point, dipole correction) then relaxed it for up to 12 steps, towards 0.12 eV/Å. Atoms tagged 0 stayed where the potentials put them, and those tagged 2 moved as one body. The undoped stacks' and crystalline oxides' values were calculated beforehand in the DFT code, with the same PAW files. A threshold shift is the vacuum step of a blank, which is the same stack with a layer of HfO₂, less this stack's. In trials with P alone, no chain of bonds joined the silica to the hafnia in 3 of 16 cells. The shift of such a cell is that of two separate faces with the oxide between them, and not of a bonded gate stack.", "check_against_measurements": "This method missed its check: for six elements, differences between mean shifts were 0.32 V off, where 0.25 was allowed and predicting no change gives 0.44. That supports a large change's direction, and not its size. The other quantities are unchecked. No measured shift was compared for P.", "limits": "There is no silicon channel, gate metal or fixed charge, and the layer was put at the interface by hand. The potentials have no explicit long-range electrostatics. PET-MAD's energies favour large dipoles more than r²SCAN's do, so it probably exaggerates differences between layers. The slab's free faces can set its gap. The melt's height is fixed by an assumed volume for each oxide, which the added thickness mostly repeats.", "note": "This is one small glass. Its step scatters from glass to glass by 0.6 to 1.2 V, depending on the layer, so only the mean of many is a prediction. A state's shares are as the DFT code divides it among the atoms, and another division would give other shares.", "zero_of_the_shifts": "The blank only adds HfO₂ to HfO₂, which should shift nothing, yet its vacuum step lies 0.26 ± 0.05 V from that of the stack with no layer, for an unknown cause. So the zero of these shifts is unsure by about that much, and those from the blank were mostly more negative than the measured ones.", "threshold_shift_of_all_cells_V": {"mean": -0.51, "standard_error": 0.103, "cells": 127, "mean_from_the_stack_with_no_layer": -0.246}, "r2SCAN": {"vacuum_step_hafnia_less_silica_eV": -0.123, "slab_gap_eV": 3.531, "highest_filled_state_shares": {"Si": 0.0, "O": 0.96, "Hf": 0.04, "P": 0.0, "La": 0.0}, "lowest_empty_state_shares": {"Si": 0.0, "O": 0.06, "Hf": 0.03, "P": 0.0, "La": 0.91}, "threshold_shift_V": -2.181, "largest_force_left_eV_per_angstrom": 0.269, "dopants": {"La": {"effective_coordination_number": 3.87, "oxygen_bond_angstrom": 2.342, "share_of_its_oxygens_on_Si": 0.56, "share_of_its_oxygens_on_Hf": 0.56}, "P": {"effective_coordination_number": 3.9, "oxygen_bond_angstrom": 1.535, "share_of_its_oxygens_on_Si": 0.42, "share_of_its_oxygens_on_Hf": 0.5}}, "Si_O_Si_bridges": 39, "oxygens_on_one_Si": 18, "O_O_bonds": 0}, "structure_from_the_learned_potentials": {"cell_angstrom": [10.5, 10.5, 30.0], "elements": "Si O Si Si Si O O Si O O Si O O O O O Si O Si O O O O Si O Si Si O O O O Si O O O Si Si Si O O O Si Si Si Si O Si O O O O O O Si O O Si O O O O O O O O O Si O O Si O O Hf Hf O O O O Hf O Hf O O O O O O O Hf O O O O Hf Hf O O O Hf Hf O O Hf Hf O O O Hf O O O O O O O Hf Hf O Hf O O O O O O O O Hf O Hf O Hf Hf O O Hf O Hf O Hf O Hf Hf O O O O O O O O O O P La O O P O P O P O O O P O O P La", "tags": "00010100000110000111010101100011010000111011011010101100001101001110101121222121112211121121222212212221221122112221221111221112121121122122111111111111111111111111111111", "positions_angstrom": [[4.517, 4.554, 6.097], [3.075, 4.313, 6.79], [4.161, 9.939, 6.114], [6.35, 6.074, 13.835], [8.043, 7.101, 6.179], [4.317, 0.501, 10.133], [4.951, 3.144, 5.44], [3.866, 0.668, 8.594], [1.1, 3.578, 8.457], [8.564, 9.489, 8.545], [5.426, 1.963, 6.457], [0.168, 9.154, 10.116], [0.758, 1.236, 10.808], [9.339, 2.092, 8.185], [1.422, 2.11, 6.349], [8.844, 5.83, 5.583], [1.598, 0.598, 6.93], [4.752, 8.451, 10.933], [6.416, 2.212, 15.073], [8.556, 10.037, 11.31], [9.036, 8.365, 6.241], [2.754, 1.74, 13.196], [6.899, 2.22, 7.023], [8.475, 6.935, 11.928], [2.257, 0.732, 8.408], [4.383, 6.95, 10.381], [9.025, 9.071, 10.018], [7.51, 6.721, 7.677], [4.508, 1.939, 7.811], [8.569, 0.456, 6.288], [0.641, 0.913, 14.774], [3.876, 0.796, 13.88], [5.689, 4.797, 7.203], [0.643, 3.928, 17.105], [2.621, 10.382, 5.894], [6.006, 6.187, 7.976], [9.541, 4.578, 6.298], [8.461, 1.982, 6.804], [2.895, 6.859, 9.835], [5.63, 6.392, 9.509], [8.462, 7.623, 10.423], [9.264, 9.726, 7.078], [2.755, 3.293, 12.846], [2.066, 5.725, 14.411], [1.624, 3.633, 6.904], [2.449, 9.66, 11.315], [0.959, 10.172, 11.141], [5.227, 0.574, 5.642], [6.977, 6.72, 12.488], [0.638, 4.596, 6.039], [1.48, 3.597, 11.864], [5.017, 7.252, 7.255], [9.016, 8.161, 12.937], [4.061, 9.863, 11.271], [9.304, 4.631, 7.932], [4.519, 5.859, 5.106], [5.155, 7.275, 5.628], [0.322, 10.137, 7.123], [7.444, 5.774, 14.926], [4.451, 5.866, 11.641], [6.736, 7.377, 5.244], [2.986, 10.395, 14.896], [4.384, 8.617, 5.207], [4.37, 9.854, 7.753], [9.565, 5.816, 11.918], [9.922, 3.489, 10.409], [0.179, 2.581, 11.55], [8.979, 3.137, 5.782], [0.642, 5.571, 15.177], [10.008, 3.449, 8.817], [4.879, 1.73, 14.757], [9.885, 2.274, 12.846], [3.664, 2.941, 23.374], [2.018, 7.318, 20.636], [8.907, 1.53, 22.889], [3.666, 1.569, 24.849], [1.917, 4.059, 23.072], [3.642, 2.8, 21.317], [0.165, 2.945, 23.37], [4.983, 0.174, 20.412], [5.554, 8.83, 20.297], [1.201, 9.487, 16.281], [5.413, 1.531, 22.888], [3.662, 6.829, 24.819], [5.835, 1.857, 18.532], [2.153, 2.928, 18.956], [9.542, 1.656, 16.749], [1.919, 9.316, 23.06], [5.39, 5.55, 20.767], [7.133, 2.82, 21.207], [7.165, 4.39, 24.893], [8.798, 9.218, 16.996], [3.661, 4.387, 24.894], [0.168, 8.199, 23.34], [5.413, 5.537, 24.458], [8.913, 4.056, 23.078], [5.26, 6.969, 19.552], [3.67, 9.625, 24.878], [8.917, 0.275, 24.466], [0.477, 1.973, 18.107], [5.412, 4.057, 23.082], [0.167, 4.389, 24.887], [7.167, 8.196, 23.344], [1.993, 3.726, 20.729], [0.164, 6.829, 24.812], [5.41, 6.784, 22.866], [5.004, 4.032, 19.558], [8.779, 3.796, 20.362], [5.422, 9.314, 23.063], [1.917, 6.789, 22.862], [6.342, 3.386, 16.268], [7.772, 4.059, 18.353], [7.162, 1.571, 24.85], [0.169, 9.627, 24.878], [0.166, 1.57, 24.839], [5.391, 2.044, 20.574], [3.669, 8.197, 23.342], [7.162, 6.829, 24.821], [7.666, 2.121, 17.734], [2.864, 5.504, 20.59], [0.208, 9.891, 12.581], [9.183, 2.182, 19.18], [8.909, 6.786, 22.863], [7.171, 9.626, 24.884], [7.397, 5.454, 20.792], [1.518, 7.736, 18.798], [0.135, 3.168, 21.213], [1.916, 5.537, 24.451], [8.998, 8.099, 19.047], [7.162, 2.943, 23.375], [9.936, 5.433, 20.133], [8.897, 6.971, 20.786], [8.914, 5.537, 24.453], [0.564, 0.121, 18.825], [7.19, 8.204, 21.233], [5.42, 0.275, 24.467], [1.92, 1.533, 22.887], [9.163, 1.784, 14.68], [8.917, 9.314, 23.061], [1.92, 0.275, 24.464], [5.08, 5.649, 16.634], [7.276, 5.37, 16.84], [0.248, 8.968, 17.97], [3.668, 8.269, 21.186], [9.342, 5.687, 16.847], [2.995, 6.431, 15.546], [7.387, 2.501, 13.87], [9.433, 3.774, 15.251], [8.587, 10.425, 13.846], [7.219, 7.247, 17.502], [2.704, 4.214, 14.168], [4.468, 8.169, 16.657], [4.069, 3.47, 11.915], [9.176, 9.669, 12.729], [4.157, 3.333, 17.551], [1.89, 6.454, 13.02], [4.567, 10.412, 12.723], [4.454, 6.912, 15.922], [5.168, 7.008, 14.49], [1.681, 0.31, 15.677], [5.65, 4.662, 13.355], [7.877, 8.529, 17.993], [6.277, 4.126, 10.897], [0.166, 7.928, 21.244], [7.274, 1.132, 15.946], [10.263, 4.702, 16.132], [2.096, 1.34, 16.756], [6.834, 9.397, 18.681], [5.243, 4.511, 11.839], [1.133, 5.978, 10.992]]}, "structure_after_r2SCAN": {"cell_angstrom": [10.5, 10.5, 30.0], "elements": "Si O Si Si Si O O Si O O Si O O O O O Si O Si O O O O Si O Si Si O O O O Si O O O Si Si Si O O O Si Si Si Si O Si O O O O O O Si O O Si O O O O O O O O O Si O O Si O O Hf Hf O O O O Hf O Hf O O O O O O O Hf O O O O Hf Hf O O O Hf Hf O O Hf Hf O O O Hf O O O O O O O Hf Hf O Hf O O O O O O O O Hf O Hf O Hf Hf O O Hf O Hf O Hf O Hf Hf O O O O O O O O O O P La O O P O P O P O O O P O O P La", "tags": "00010100000110000111010101100011010000111011011010101100001101001110101121222121112211121121222212212221221122112221221111221112121121122122111111111111111111111111111111", "positions_angstrom": [[4.517, 4.554, 6.097], [3.075, 4.313, 6.79], [4.161, 9.939, 6.114], [6.528, 5.729, 13.942], [8.043, 7.101, 6.179], [4.282, 0.448, 10.142], [4.951, 3.144, 5.44], [3.866, 0.668, 8.594], [1.1, 3.578, 8.457], [8.564, 9.489, 8.545], [5.426, 1.963, 6.457], [0.094, 9.093, 10.123], [0.761, 1.172, 10.802], [9.339, 2.092, 8.185], [1.422, 2.11, 6.349], [8.844, 5.83, 5.583], [1.598, 0.598, 6.93], [4.764, 8.42, 10.982], [6.345, 1.827, 15.498], [8.525, 10.059, 11.318], [9.036, 8.365, 6.241], [2.693, 1.683, 13.421], [6.899, 2.22, 7.023], [8.497, 6.915, 11.91], [2.257, 0.732, 8.408], [4.444, 6.916, 10.412], [8.949, 9.056, 10.04], [7.51, 6.721, 7.677], [4.508, 1.939, 7.811], [8.569, 0.456, 6.288], [0.506, 0.525, 14.945], [3.797, 0.649, 14.017], [5.689, 4.797, 7.203], [1.021, 3.703, 17.067], [2.621, 10.382, 5.894], [6.006, 6.187, 7.976], [9.541, 4.578, 6.298], [8.461, 1.982, 6.804], [2.976, 6.842, 9.816], [5.677, 6.364, 9.522], [8.27, 7.663, 10.457], [9.264, 9.726, 7.078], [2.68, 3.215, 12.996], [2.21, 5.766, 14.587], [1.624, 3.633, 6.904], [2.396, 9.566, 11.28], [0.905, 10.099, 11.141], [5.227, 0.574, 5.642], [7.152, 6.369, 12.589], [0.638, 4.596, 6.039], [1.397, 3.484, 12.011], [5.017, 7.252, 7.255], [8.873, 8.166, 12.948], [4.006, 9.814, 11.29], [9.304, 4.631, 7.932], [4.519, 5.859, 5.106], [5.155, 7.275, 5.628], [0.322, 10.137, 7.123], [7.538, 5.227, 15.036], [4.453, 5.811, 11.661], [6.736, 7.377, 5.244], [2.899, 10.176, 14.97], [4.384, 8.617, 5.207], [4.37, 9.854, 7.753], [9.734, 5.967, 11.743], [9.926, 3.442, 10.407], [0.14, 2.501, 11.545], [8.979, 3.137, 5.782], [0.867, 5.704, 15.527], [10.008, 3.449, 8.817], [4.874, 1.479, 14.873], [9.748, 2.102, 12.75], [3.577, 2.673, 23.758], [1.931, 7.071, 21.007], [8.82, 1.262, 23.272], [3.579, 1.3, 25.232], [1.83, 3.791, 23.455], [3.515, 2.466, 21.694], [0.078, 2.676, 23.753], [4.951, -0.108, 20.742], [5.497, 8.549, 20.558], [1.231, 9.168, 16.473], [5.326, 1.262, 23.272], [3.575, 6.56, 25.203], [5.736, 1.751, 18.98], [1.993, 2.704, 19.25], [9.344, 1.887, 16.806], [1.832, 9.047, 23.444], [5.426, 5.4, 21.258], [7.094, 2.528, 21.576], [7.078, 4.121, 25.276], [8.816, 9.001, 17.317], [3.574, 4.118, 25.278], [0.081, 7.93, 23.724], [5.326, 5.269, 24.841], [8.826, 3.788, 23.461], [5.199, 6.662, 19.87], [3.583, 9.356, 25.262], [8.83, 0.006, 24.849], [0.432, 1.882, 18.167], [5.325, 3.788, 23.466], [0.08, 4.121, 25.27], [7.08, 7.927, 23.728], [1.872, 3.385, 21.085], [0.077, 6.56, 25.196], [5.323, 6.516, 23.25], [4.913, 3.84, 20.169], [8.707, 3.525, 20.699], [5.335, 9.045, 23.446], [1.83, 6.52, 23.245], [6.261, 3.088, 16.616], [7.577, 3.88, 18.667], [7.075, 1.302, 25.233], [0.082, 9.358, 25.262], [0.08, 1.302, 25.223], [5.314, 1.773, 21.014], [3.582, 7.928, 23.725], [7.075, 6.561, 25.204], [7.531, 1.886, 18.049], [2.543, 5.21, 20.844], [0.158, 9.822, 12.581], [9.186, 2.051, 19.352], [8.822, 6.517, 23.246], [7.084, 9.357, 25.267], [7.366, 5.181, 21.24], [1.505, 7.641, 19.188], [0.007, 2.917, 21.597], [1.829, 5.269, 24.834], [9.024, 7.865, 19.378], [7.075, 2.674, 23.759], [9.804, 5.186, 20.416], [8.841, 6.727, 21.142], [8.827, 5.268, 24.836], [0.479, 0.021, 18.883], [7.072, 7.898, 21.58], [5.333, 0.006, 24.85], [1.833, 1.264, 23.27], [9.315, 1.769, 14.708], [8.83, 9.046, 23.444], [1.833, 0.006, 24.848], [5.25, 5.506, 16.815], [7.382, 5.052, 17.025], [0.269, 8.789, 18.212], [3.64, 7.939, 21.557], [9.426, 5.048, 16.886], [3.273, 6.373, 15.641], [7.42, 2.276, 14.419], [10.204, 3.615, 14.904], [8.552, 10.424, 13.878], [7.428, 6.92, 17.711], [2.68, 4.215, 14.245], [4.789, 8.058, 16.747], [3.919, 3.441, 11.968], [9.113, 9.666, 12.748], [4.228, 3.406, 18.103], [1.98, 6.526, 13.223], [4.435, 10.346, 12.763], [4.733, 6.783, 16.049], [5.493, 6.794, 14.644], [1.616, 0.005, 15.83], [5.625, 4.479, 13.358], [7.926, 8.238, 18.291], [6.121, 3.962, 10.867], [0.081, 7.658, 21.63], [6.912, 0.711, 16.505], [10.601, 4.462, 16.117], [1.965, 1.077, 16.866], [6.808, 9.019, 18.958], [5.161, 4.401, 11.863], [1.382, 5.949, 11.167]]}, "run_times": ["melt and quench of 2 cells with the learned potential PET-MAD, 64 runs (170 atoms): 2,454 to 5,757 s each on 4 vCPUs (AMD EPYC, Intel Xeon).", "r²SCAN relaxation, 128 runs (170 atoms): 108 to 1,222 s each on 16 vCPUs (AMD EPYC, Intel Xeon).", "HSE06 single point, 4 runs (170 atoms): 408 to 921 s each on 16 vCPUs (AMD EPYC, Intel Xeon)."]}